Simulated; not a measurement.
{"formula": "Fe2CoSi", "space_group": "F-43m", "property": "surface energy and work function", "of": {"face": "(1 0 0)", "termination": "half a plane of FeSi, with FeCo at 1.39 Å beneath it as cut"}, "method": {"name": "r²SCAN on a slab", "program": "dft", "known_error": "In our r²SCAN tests on four faces of Fe and Ni, work functions were 0.25 to 1.0 eV too low, and Fe's mean surface energy matched measurement; other magnets' are untested."}, "notes": ["Those differ slightly, which adds to the error of any difference between the runs, and can by itself fail a check.", "The slab was started in the crystal's magnetic order, and no other was tried at the face.", "The surface stress is rough: in our test on one face of a metal, it went from 0.8 to 1.9 N/m with the mesh and the thickness.", "The moments are sizes, for each element's outermost atoms, however deep those lie. Each is within a sphere whose radius is about 0.4 of its atom's shortest bond, so a change in that bond at the face changes the value by that alone.", "The cut leaves half of one plane on each side, and a face that ends in a whole plane can have very different values.", "The cut breaks 38.7 Fe–Si (2.41 to 2.78 Å), 25.8 Fe–Co (2.41 to 2.78 Å), 12.9 Co–Si (2.41 Å) and 12.9 Fe–Fe (2.41 Å) bonds per nm², for the two new faces together.", "The slab is bare and stoichiometric. A learned potential (PET-OMat) chose its cut and starting positions, from which r²SCAN relaxed it. A reconstruction may have been missed, and no other thickness was tried.", "The remaining notes are on the crystal's structure and ground state.", "r²SCAN puts the magnetic metals Cr, Fe and Co too low in energy beside many of their compounds, so one that has been made can seem unstable, most of all where that element is among its competing phases.", "r²SCAN can give a metal moments that are too large, or that the real one lacks, and can choose the wrong order."], "values": {"surface_energy_J_per_m2": 2.69, "work_function_eV": 4.33, "tensile_surface_stress_averaged_over_directions_N_per_m": 3.2, "outer_atoms_move_out_from_slab_middle_A": {"Fe": -0.04, "Si": -0.09}, "moment_within_spheres_of_topmost_atoms_μB": {"Fe": 3.07, "Co": 1.46}, "their_moment_within_spheres_in_the_crystal_μB": {"Fe": 2.81, "Co": 1.2}}, "structure": {"cell": {"a": 5.566}, "sites": [["Fe", "4a", 0, 0, 0], ["Fe", "4c", 0.25, 0.25, 0.25], ["Co", "4b", 0.5, 0.5, 0.5], ["Si", "4d", 0.75, 0.75, 0.75]], "relaxed_in": "r²SCAN", "starting_structure": "a calculated one from the Materials Project", "slab": {"atoms": 32, "thickness_A": 11.1, "surface_cell": {"a": 5.57, "b": 5.57, "gamma": 90.0}}}, "ground_state": {"method": "r²SCAN", "program": "dft", "energy_above_hull_meV_per_atom": 13, "magnetic_order": "ferromagnetic"}, "notes_on_the_results": {"notes": ["Another cut of this face gives 2.58 J/m², as the mean of its two sides."]}, "run_times": {"this_property": ["The learned potential PET-OMat, first guess at the structure, which DFT may not use (4 atoms): 9 s on 4 vCPUs (Intel Xeon).", "The learned potential PET-OMat, screening and relaxations of candidate slabs, 3 runs (at most 96 atoms): from 18 s (1 face) to 49 s (7 faces) on 16 vCPUs (AMD EPYC), summing to 89 s.", "r²SCAN relaxation in a fixed cell (24 atoms, 70 k-points, spin-polarised, cell with vacuum, 5 steps): 7 s on one H100 GPU.", "r²SCAN single point (24 atoms, 140 k-points, spin-polarised, cell with vacuum): 3.3 min on 16 vCPUs (Intel Xeon).", "r²SCAN single point, 3 runs (spin-polarised): from 2.4 min (16 atoms, 196 k-points, cell with vacuum) to 11 min (4 atoms, 4,620 k-points) on 4 vCPUs, summing to 22 min.", "r²SCAN relaxation in a fixed cell (16 atoms, 100 k-points, spin-polarised, cell with vacuum, 5 steps): 70 s on 16 vCPUs (AMD EPYC).", "r²SCAN relaxation in a fixed cell, 3 runs (spin-polarised, cell with vacuum): from 47 s (16 atoms, 100 k-points, 5 steps) to 2.5 min (32 atoms, 60 k-points, 6 steps) on 16 vCPUs (AMD EPYC), summing to 4.8 min.", "r²SCAN single point, 5 runs (spin-polarised): from 41 s (16 atoms, 196 k-points, cell with vacuum) to 3.0 min (32 atoms, 112 k-points, cell with vacuum) on 16 vCPUs (AMD EPYC), summing to 7.4 min.", "r²SCAN single point (4 atoms, 4,704 k-points, spin-polarised): 90 s on 4 vCPUs (AMD EPYC).", "Together these used 6.4 vCPU-hours and 7 s of an H100.", "These runs were for 5 cuts of its faces together."]}}